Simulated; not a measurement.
{"formula": "CaCuF6", "space_group": "R-3m", "property": "orbital make-up of the electronic states", "method": {"name": "r²SCAN, with Löwdin's projections of the states", "program": "our DFT code", "known_error": "In our tests on 61 crystals, our DFT code and VASP agreed within 0.05 eV on a centre and 1 point on a share nine times in ten, but another choice of orbitals often changes a share by 10 to 60% of itself, and typically moves a centre by 0.1 eV, or by 0.3 for an early metal's d and 0.7 for a metal's p."}, "notes": ["Our DFT code projects the states on free atoms' orbitals, made orthogonal by Löwdin's method, and our own script averages over energy, so counts and shares are approximate.", "A shell's centre is the mean energy of the middle 80% of its filled states, over all its element's atoms, and its marks are the means around their 10% and 90% points. Its count includes its share of the bonds, so a formally empty shell has one too.", "What a shell has below the lowest energy that is counted, as in the 2s bands of N, O and F, is left out, so its count can be short.", "Energies are from the Fermi level, and states are counted down to −12 eV. A shell may have gaps between its marks, so its centre is a mean and needn't be a level. Weight in a distant band can pull a mark far out, and the centre too.", "Densities of states are of both spins, and are converged to about 5%, except beside narrow peaks and in dips. Those at the Fermi level are averaged over about 0.1 eV, so beside a steep edge they take in its tail.", "The rest of the states lies in shells that aren't named, such as most elements' outer s, or in no orbital, as between the atoms. Most metals' empty p shells aren't projected on, so their neighbours' counts and shares take in part of that weight.", "The empty d shell of Ca is projected on for the shares, and not for the counts.", "The d shell of Ca is wide enough to take in part of the neighbours' states, so its weight at the Fermi level can be too high.", "The remaining notes are on the crystal's structure and ground state.", "Without a U, r²SCAN can turn an insulating oxide or halide with moments into a metal.", "r²SCAN can give a metal moments that are too large, or that the real one lacks, and can choose the wrong order."], "caution": "The crystal's structure or ground state is in some doubt; see the notes after the results.", "values": {"filled_shells": {"Cu 3d": {"electrons_per_atom": 8.6, "centre_eV": -4.4, "lower_mark_eV": -6.0, "upper_mark_eV": -1.5}, "F 2p": {"electrons_per_atom": 5.6, "centre_eV": -2.51, "lower_mark_eV": -5.1, "upper_mark_eV": -1.0}}, "states_at_the_fermi_level_per_eV_per_atom": 0.22, "mean_states_per_eV_per_atom_in_ranges_from_the_fermi_level": {"−1.5 to 0 eV": 0.71, "−0.3 to 0 eV": 0.23, "0 to 0.3 eV": 0.28, "0 to 1.5 eV": 0.23}, "shares_at_the_fermi_level_percent": {"F 2p": 69, "Cu 3d": 29, "the rest": 2}, "states_at_the_fermi_level_per_eV_per_atom_of_its_element": {"Ca 3d": 0.009, "Cu 3d": 0.5, "F 2p": 0.2}}, "structure": {"cell": {"a": 7.038, "c": 6.371}, "sites": [["Ca", "3a", 0, 0, 0], ["Cu", "3b", 0, 0, 0.5], ["F", "18h", 0.117, 0.883, 0.677]], "relaxed_in": "r²SCAN", "starting_structure": "a calculated one from the Alexandria database"}, "ground_state": {"method": "r²SCAN", "program": "our DFT code", "energy_above_hull_meV_per_atom": 68, "magnetic_order": "ferromagnetic", "kind_of_order_is_decided_in_this_method": false}, "notes_on_the_results": {"notes": ["Within 1.5 eV of the Fermi level the density of states, per eV and atom and averaged over about 0.1 eV, is highest (1.61) at the lower end of that range. Unaveraged, it is under 0.002, as in a gap or a very light band, from about +0.47 to +0.72 eV.", "The remaining notes are on the crystal's structure and ground state.", "Another structure of this formula, one from Alexandria in space group P-1, lies 8 meV per atom below the crystal.", "The magnetic order is undecided, since the lowest states are too close to rank with confidence.", "The Cu ions lie on a symmetry axis and, by a rough count from the net moment, may have their d level partly filled, and no run started from a Jahn–Teller distortion that alternates from ion to ion. So r²SCAN could have missed a gap that needs such a distortion, or an order of the orbitals or charges."]}, "run_times": {"this_property": ["Our DFT code, r²SCAN single point with density of states, 2 runs (8 atoms, 8×8×8 k-mesh, 15×15×15 k-mesh for the density of states, spin-polarised): 25 s each on 16 vCPUs (AMD EPYC).", "Of these, the runs added for the analysis of the shells (methods run: r²SCAN) used 6.7 vCPU-minutes.", "Of these, the runs added for the analysis of the Fermi level (methods run: r²SCAN) used 6.7 vCPU-minutes.", "A calculation may also rest on runs that weren't added for it."]}}